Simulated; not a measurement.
{"formula": "C6H20N4Si", "space_group": "P-1", "property": "Bader charges", "method": {"name": "r²SCAN+rVV10, with Bader's analysis of the density", "program": "our DFT code", "known_error": "In our tests on over 100 crystals, our DFT code's and VASP's mean charges of an element differed by 0.01 e in the median, and by about 0.3 e at most, in perchlorates, where our DFT code's match a calculation with all the electrons."}, "notes": ["Sites are numbered by element in the order of the structure's list, and are given only where an element's atoms differ by 0.05 e or more.", "A Bader charge is not an oxidation state: in a salt it's usually smaller, and in an alloy it also counts how the atoms share the space.", "Our own script averages the atoms' charges, and gives any maximum of the density on a bond between two like atoms of a non-metal or metalloid to those atoms.", "The remaining notes are on the crystal's structure and ground state.", "In a crystal of molecules, the gap in r²SCAN+rVV10 was typically 35 to 45% narrower than by G₀W₀ in our tests."], "values": {"mean_charges_e": {"N": -0.98, "H": 0.05, "Si": 3.09, "C": -0.04}, "charges_of_unlike_sites_e": {"N1": -1.22, "N2": -1.22, "N3": -0.73, "N4": -0.73, "H1": 0.03, "H2": 0.02, "H3": 0.03, "H4": 0.41, "H5": 0.01, "H6": 0.02, "H7": 0.04, "H8": -0.01, "H9": 0.41, "H10": 0.01, "H11": 0.03, "H12": 0.03, "H13": 0.01, "H14": -0.01, "H15": -0.01, "H16": 0.0, "H17": 0.02, "H18": 0.0, "H19": -0.01, "H20": 0.03, "C1": -0.79, "C2": 0.34, "C3": -0.79, "C4": 0.33, "C5": 0.34, "C6": 0.34}, "mean_basin_volumes_Å3": {"N": 12.8, "H": 6.8, "Si": 3.8, "C": 10.6}}, "structure": {"cell": {"a": 8.133, "b": 8.433, "c": 8.528, "alpha": 116.74, "beta": 98.01, "gamma": 89.83}, "sites": [["N", "2i", 0.1118, 0.2788, 0.1651], ["N", "2i", 0.1953, 0.7367, 0.0731], ["N", "2i", 0.2247, 0.9164, 0.2067], ["N", "2i", 0.2336, 0.4021, 0.1705], ["H", "2i", 0.0071, 0.9179, 0.3107], ["H", "2i", 0.0756, 0.4059, 0.586], ["H", "2i", 0.0726, 0.3683, 0.7735], ["H", "2i", 0.1587, 0.1724, 0.179], ["H", "2i", 0.1412, 0.8126, 0.6559], ["H", "2i", 0.1636, 0.0855, 0.4562], ["H", "2i", 0.1668, 0.9805, 0.8778], ["H", "2i", 0.1843, 0.8611, 0.4186], ["H", "2i", 0.2063, 0.6442, 0.12], ["H", "2i", 0.2632, 0.4274, 0.7292], ["H", "2i", 0.2461, 0.56, 0.4444], ["H", "2i", 0.2738, 0.2458, 0.9089], ["H", "2i", 0.3272, 0.8356, 0.8018], ["H", "2i", 0.3956, 0.3968, 0.3854], ["H", "2i", 0.4081, 0.2084, 0.0707], ["H", "2i", 0.4251, 0.0982, 0.3667], ["H", "2i", 0.4392, 0.4054, 0.0484], ["H", "2i", 0.4208, 0.5896, 0.3534], ["H", "2i", 0.4611, 0.8737, 0.3198], ["H", "2i", 0.4617, 0.9435, 0.1516], ["Si", "2i", 0.0977, 0.6899, 0.8626], ["C", "2i", 0.1306, 0.4506, 0.7248], ["C", "2i", 0.1405, 0.9464, 0.3562], ["C", "2i", 0.1924, 0.8435, 0.7926], ["C", "2i", 0.3291, 0.492, 0.3483], ["C", "2i", 0.3444, 0.3106, 0.0425], ["C", "2i", 0.4028, 0.9598, 0.2644]], "relaxed_in": "r²SCAN+rVV10", "starting_structure": "a measured one from the Crystallography Open Database"}, "ground_state": {"method": "r²SCAN+rVV10", "program": "our DFT code", "energy_above_hull_meV_per_atom": 201, "magnetic_order": "none"}, "notes_on_the_results": {"notes": ["The remaining notes are on the crystal's structure and ground state.", "Its volume ends 6% smaller than in the measured structure from which it began. The calculation leaves out thermal and zero-point expansion."]}, "run_times": {"this_property": ["Our DFT code, r²SCAN+rVV10 single point with Bader charges (62 atoms, 100 k-points): 24 s on 16 vCPUs (AMD EPYC)."]}}